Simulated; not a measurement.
{"formula": "PbS", "space_group": "Fm-3m", "property": "point defect", "of": {"defect": "P on S's site"}, "method": {"name": "r²SCAN+rVV10 supercell at one k-point, searched from several starting structures in PBEsol, corrected for its size, and set against HSE06's band edges, with the energies of the states that are stable or nearly so from a larger supercell of 128 atoms", "program": "VASP 6.6.1, with our DFT code for the band edges and the permittivity, and pydefect 0.10.1 for the correction", "known_error": "Twenty-four acceptors' levels were 0.26 eV from measured ones on average, and mostly too deep; formation energies were 0.5 eV off for Schottky and Frenkel pairs, nearly all in halides, and a like calculation of neutral oxygen vacancies was 0.8 eV off; those tests had no larger supercell, with which 21 acceptors' error fell from 0.22 to 0.16 eV."}, "notes": ["Charges from +1 to −1 were calculated, in a supercell of 54 atoms whose images lie 12.6 Å apart. There, at one mean-value k-point, away from Γ, VASP relaxed eight defect structures with PBEsol, and then, with r²SCAN+rVV10, the best at each charge that the defect held. A relaxation stops, often at its first step in the second functional, once it is predicted to gain under 4 meV more in the first or 8 meV in the second, and that gain is counted. One that runs out of steps may have up to 50 meV left. The size correction (after Kumagai and Oba) uses a static permittivity of over 200.", "Only the nearest neighbours are listed, so longer bonds may be left out.", "The remaining notes are on the crystal's structure and ground state.", "The ground state's two gaps alone don't show whether spin–orbit coupling has inverted the bands.", "Without spin–orbit coupling, the gap in r²SCAN+rVV10 of a compound of Pb, Bi or Po can be far wider than the real one, as it is in PbTe and Bi₂Te₃.", "With spin–orbit coupling a gap in r²SCAN+rVV10 is usually too narrow, unless the bands are inverted, so it needn't be nearer the real one than the gap without."], "values": {"host_band_gap_eV": 0.81, "stable_charges": [0, -1], "transition_levels": [{"charges": "0/-1", "above_valence_band_eV": 0.0, "below_conduction_band_eV": 0.8, "kind": "shallow acceptor"}], "formation_energy_with_fermi_level_at_valence_band_top_eV": {"+1": 1.38, "0": 0.69, "-1": 0.69}, "formation_energy_with_fermi_level_in_mid_gap_eV": 0.29, "growth_for_these_energies": {"favours_the_defect": "most", "chemical_potentials_from_elements_at_0_K_eV": {"P": -0.05, "S": -1.32}, "in_equilibrium_with": ["solid Pb₃P₂ from Alexandria", "solid PbP₇ from the Materials Project"]}}, "structure": {"cell": {"a": 5.941}, "sites": [["Pb", "4a", 0, 0, 0], ["S", "4b", 0.5, 0.5, 0.5]], "relaxed_in": "r²SCAN+rVV10", "starting_structure": "a measured one from the Crystallography Open Database"}, "ground_state": {"method": "r²SCAN+rVV10", "program": "our DFT code", "energy_above_hull_meV_per_atom": 0, "magnetic_order": "none"}, "notes_on_the_results": {"notes": ["Aligned by the mean electrostatic potential, HSE06's valence-band top lies 0.16 eV below r²SCAN+rVV10's, and its conduction-band bottom 0.06 eV above r²SCAN+rVV10's, whose gap is 0.59 eV with the supercell's settings. These values leave out spin–orbit coupling, which narrows the ground state's gap by 0.48 eV. Unless it is said below, a deep level stays put while those edges move, so its depth changes by that edge's shift.", "With r²SCAN+rVV10, VASP also relaxed the states that are stable or nearly so in a larger supercell, of 128 atoms whose images lie 16.8 Å apart, and corrected them likewise. That changed their energies by −0.03 eV at −1. The results include those changes, while the structures and any other state's energy are the first cell's. Counting from the valence-band top, the first cell alone gave (0/−1) shallow, under 0.01 eV from the valence-band top by a hydrogen-like model.", "The level (0/−1) is shallow: no deeper state of its hole was found by a search that began in PBEsol, and a hydrogen-like model with a calculated band mass of 0.16 free-electron masses binds it by under 0.01 eV. No positive state was found to be stable in the gap (though the crossing (+1/−1) lies only 0.35 eV inside the valence band).", "At a charge of −1, it has 6 Pb at 2.87 to 2.90 Å, where S had 6 Pb at 2.97 Å.", "At a charge of +1 it or the atoms near it can rearrange, but the best such structure that was found misses being stable by 0.69 eV where it comes nearest: it has 1 S at 2.21 Å and 4 Pb at 2.77 to 2.97 Å, where S had 6 Pb at 2.97 Å, and lies 0.9 Å off the site, and one S atom has moved 1.1 Å towards the defect's site.", "With the Fermi level less than 0.12 eV below the conduction-band bottom its energy is below zero, so it would form until it had pushed the Fermi level back."]}, "run_times": {"this_property": ["Our DFT code, r²SCAN single point, 2 runs (2 atoms): 3 s (6×6×6 k-mesh) and 3 s (9×9×9 k-mesh) on 4 vCPUs.", "Our DFT code, r²SCAN single point with band energies, 3 runs (2 atoms): from 2 s (432 k-points, bands at 12 k-points) to 4 s (7×7×7 k-mesh, bands at 4 k-points) on 4 vCPUs (AMD EPYC), summing to 10 s.", "Our DFT code, HSE06 single point with band energies (2 atoms, 7×7×7 k-mesh, bands at 1 k-point): 10 s on 16 vCPUs (AMD EPYC).", "Our DFT code, r²SCAN DFPT Γ-point phonons, permittivity and Born charges with their ground state (2 atoms, 9×9×9 k-mesh, 9×9×9 k-mesh for the density and further k-points of its own for the field's response): 24 s on 4 vCPUs (AMD EPYC).", "Our DFT code, r²SCAN DFPT Γ-point phonons with their ground state (2 atoms, 14×14×14 k-mesh): 8 s on 16 vCPUs (AMD EPYC).", "pydefect, finite-size charge corrections, 8 runs: 1 to 3 s each on 4 vCPUs, summing to 13 s.", "Its runs, timed or not, include those on the perfect crystal, and any on an element, but not those behind its hull of competing phases."]}}